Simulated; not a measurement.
{"what": "The passage of one Mo atom through monolayer GaS with one S vacancy in the upper face.", "series": ["Metals through monolayer GaS with one S vacancy in the upper face (the metal changes)", "Mo through openings in monolayer GaS (the opening changes)", "Mo through sheets with one chalcogen vacancy in the upper face (the sheet changes)"], "method": "Plane-wave PAW DFT in our DFT code, with a smooth cutoff about 450 eV, Gaussian smearing of 0.01 eV, a dipole correction and a search for lower electronic states at each minimum and top. Structures, and every value that names no other method, are from r²SCAN+rVV10 on Γ alone, at its own lattice constant. The values of HSE06+rVV10, rev-vdW-DF2, RPBE are single points at those structures, and not their own minima or saddles. HSE06's rVV10 has our DFT code's own fitted damping. RPBE has no dispersion. Each value under energies includes the change that r²SCAN+rVV10 gave on a Γ-centred 3×3 k-mesh. The periodic cell is neutral, with one guest, and the sheet free-standing, with no substrate, metal film or field. Energies are static, with no zero-point or thermal terms, and with collinear spin and no spin–orbit coupling.", "search": "The learned potential PET-MAD-S 1.6 proposed the structures: it dropped the atom on up to ten spots of each face (or of one, where they're alike) and put it at 16 random places in the sheet, all within 2.7 Å of the defect's middle, and relaxed 5 ways through, of which 1 had its minima relaxed in DFT. The minima and tops given here were then relaxed in r²SCAN+rVV10, with every atom free and the cell fixed, the tops by a climbing elastic band. The atom was also dropped into the widest channel in r²SCAN+rVV10 itself. The path is the lowest over all those hops, which may be joined through copies by symmetry. Hops that looked far lower than the highest weren't climbed. No path was tried on which the atom stays behind in place of one of the sheet's, so a lower route may exist.", "lab_check": "The barriers are unchecked, as we found no measured one for a metal's passage through a known opening. Against related measurements, mostly on supported sheets or bulk crystals, r²SCAN+rVV10 missed two of our marks. Taking a top under the free atom's energy plus 0.3 eV as passable, it gave 4 of 5 reported outcomes (3 of them inferred with DFT's help), but not the only one that was blocked, Au at bilayer silica. For K on graphene it gave a binding 46% (0.46 eV) stronger, and a height just over 7% lower, than those on graphite, against marks of 25% and 7%. It met our marks on 6 bond lengths in graphene's holes (1.2% off on average; 4 are EXAFS fits of N-doped carbon powders) and on adatoms' sites and magnetism (5 of 6 right, but not Co's site).", "known_errors": "The search can miss a lower path or minimum. A second one, with other random starts and twice the effort, moved 5 of 58 random cases' barriers by over 0.1 eV: one down by 0.4 eV (53%), and four up by 8 to 14%. Another learned potential led DFT to a barrier over 0.1 eV lower in 2 of 27 (by 4 to 5%), and to such a deeper minimum in 1 of 28 (by 7% of its binding). Cells about twice as large moved 10 barriers by 0.05 eV on average (1.5% of their mean, but 45% of the smallest), and their binding energies by up to 7%, though the cases that depend most on the k-mesh weren't among them. In 4 cases VASP, on the same structures, differed by up to 0.02 eV in the barrier (at most 8%) and up to 0.13 eV in the binding energy (29% of that one).", "definitions": "A minimum counts if the guest has pulled none of the sheet's atoms from its place and lies within 3.5 Å of the defect's axis, or else only where no other was found. A landing is the lowest such one that an atom dropped from that side relaxed into, which can lie within the sheet, or at which the proposed paths stopped at over 2.8 Å from the middle on that side, if the way from there has the same top. A barrier is the path's top over that landing, so it leaves out the energy to get away again afterwards. The binding energy is the free atom's and the empty sheet's, less that of the deepest minimum that counts, which needn't lie on the path. A height is over the sheet's middle plane, as that lies about the atom. The solid metal is bcc Mo. An atom is out of its place if it has lost over half of its bonds or, except at a landing, if the guest has taken its site. Such exchanges weren't searched for, and can lie much deeper.", "empty_sheet": {"cell": "Ga32S31", "unstrained_lattice_constant_A": 3.577, "faces_are_alike": false, "widest_straight_channel_radius_to_the_nuclei_A": 1.96, "cell_moment_muB": {"r²SCAN+rVV10": 0.0, "HSE06+rVV10": 0.0, "rev-vdW-DF2": 0.0, "RPBE": 0.0}, "highest_filled_and_lowest_empty_level_from_the_upper_vacuum_eV": {"r²SCAN+rVV10": [-6.12, -4.05], "HSE06+rVV10": [-6.36, -3.89]}, "about": "This is the lowest form that was found from starts near the plain cut. One whose atoms have hopped to other sites could be lower.", "largest_move_as_the_opening_relaxed_A": 0.27}, "free_atom_moment_muB": {"r²SCAN+rVV10": 6.0, "HSE06+rVV10": 6.0, "rev-vdW-DF2": 6.0, "RPBE": 6.0}, "outcome": "A trap lies on the path, out of which the atom has to climb about 4.2 eV in r²SCAN+rVV10, more than the barrier from above. On the way from below the atom meets a trap, out of which it has to climb about 2.8 eV in r²SCAN+rVV10, more than the barrier from that side. In r²SCAN+rVV10 the cell's moment is 2 μB at the upper landing and 4 at the top, so the barrier assumes that the spin changes freely on the way.", "energies": {"barrier_from_above_eV": {"r²SCAN+rVV10": 2.17, "HSE06+rVV10": 2.11, "rev-vdW-DF2": 2.04, "RPBE": 1.94}, "barrier_from_below_eV": {"r²SCAN+rVV10": 0.7, "HSE06+rVV10": 0.78, "rev-vdW-DF2": 0.35, "RPBE": 0.5}, "binding_energy_eV": {"r²SCAN+rVV10": 4.63, "HSE06+rVV10": 4.77, "rev-vdW-DF2": 5.14, "RPBE": 4.16}, "top_over_the_free_atom_eV": {"r²SCAN+rVV10": -0.39, "HSE06+rVV10": -0.45, "rev-vdW-DF2": -0.98, "RPBE": -0.16}, "top_over_the_deepest_minimum_eV": {"r²SCAN+rVV10": 4.23, "HSE06+rVV10": 4.32, "rev-vdW-DF2": 4.16, "RPBE": 4.0}, "deepest_minimum_over_the_solid_metal_eV": {"r²SCAN+rVV10": 1.36}, "top_over_the_solid_metal_eV": {"r²SCAN+rVV10": 5.6}, "deepest_minimum_over_an_adatom_on_the_perfect_sheet_eV": {"r²SCAN+rVV10": -4.05, "HSE06+rVV10": -4.19, "rev-vdW-DF2": -4.36, "RPBE": -3.94}, "top_over_an_adatom_on_the_perfect_sheet_eV": {"r²SCAN+rVV10": 0.18, "HSE06+rVV10": 0.13, "rev-vdW-DF2": -0.2, "RPBE": 0.05}}, "agreement": {"barrier_from_above": "The 4 functionals span 0.23 eV (11% of r²SCAN+rVV10's value), and agree on the sign.", "binding_energy": "The 4 functionals span 0.98 eV (21% of r²SCAN+rVV10's value), and agree on the sign.", "top_over_the_free_atom": "The 4 functionals span 0.82 eV (210% of r²SCAN+rVV10's value), and agree on the sign."}, "landing_from_above": {"height_A": 2.74, "nearest_neighbours_A": {"Ga": [2.47, 2.5, 2.77], "S": [2.54, 2.65]}, "guest_hirshfeld_moment_muB": 1.87, "guest_bader_charge_e": 0.55, "largest_move_of_a_sheet_atom_A": 0.42, "cell_moment_muB": {"r²SCAN+rVV10": 2.0, "HSE06+rVV10": 2.0, "rev-vdW-DF2": 2.0, "RPBE": 2.0}, "highest_filled_and_lowest_empty_level_from_the_upper_vacuum_eV": {"r²SCAN+rVV10": [-5.58, -4.73], "HSE06+rVV10": [-6.0, -4.32]}}, "landing_from_below": {"height_A": -3.95, "nearest_neighbours_A": {"S": [2.57, 2.59, 2.65]}, "guest_hirshfeld_moment_muB": 4.33, "guest_bader_charge_e": 0.79, "largest_move_of_a_sheet_atom_A": 0.42, "cell_moment_muB": {"r²SCAN+rVV10": 4.0, "HSE06+rVV10": 4.0, "rev-vdW-DF2": 4.0, "RPBE": 4.0}, "highest_filled_and_lowest_empty_level_from_the_upper_vacuum_eV": {"r²SCAN+rVV10": [-5.07, -4.45], "HSE06+rVV10": [-5.23, -4.34]}}, "deepest_minimum": {"height_A": 0.1, "nearest_neighbours_A": {"Ga": [2.45, 2.45, 2.45, 2.53, 2.53, 2.53], "S": [2.61]}, "guest_hirshfeld_moment_muB": 1.28, "guest_bader_charge_e": 0.17, "largest_move_of_a_sheet_atom_A": 0.29, "cell_moment_muB": {"r²SCAN+rVV10": 2.0, "HSE06+rVV10": 2.0, "rev-vdW-DF2": 2.0, "RPBE": 2.0}, "highest_filled_and_lowest_empty_level_from_the_upper_vacuum_eV": {"r²SCAN+rVV10": [-5.6, -4.41], "HSE06+rVV10": [-5.97, -4.16]}}, "top_of_the_path": {"height_A": -3.58, "nearest_neighbours_A": {"S": [2.33, 2.47, 2.51], "Ga": [2.89]}, "guest_hirshfeld_moment_muB": 3.6, "guest_bader_charge_e": 0.95, "sheet_bonds_opened": ["Ga–S from 2.33 to 3.68 Å"], "largest_move_of_a_sheet_atom_A": 1.05, "cell_moment_muB": {"r²SCAN+rVV10": 4.0, "HSE06+rVV10": 4.0, "rev-vdW-DF2": 4.0, "RPBE": 4.0}, "highest_filled_and_lowest_empty_level_from_the_upper_vacuum_eV": {"r²SCAN+rVV10": [-5.24, -4.9], "HSE06+rVV10": [-5.38, -4.84]}, "energy_of_bending_the_sheet_alone_eV": 2.92}, "path": {"about": "From above to below, in r²SCAN+rVV10, without the finer mesh. Energies count from the landing from above, and the images' include the smearing's entropy.", "steps": [{"minimum_eV": 0.0, "height_A": 2.74, "nearest_neighbours_A": {"Ga": [2.47, 2.5, 2.77], "S": [2.54, 2.65]}}, {"hop": "climbed", "top_eV": 0.76, "images_height_A": [2.74, 2.63, 1.46, 0.9, 0.38, 0.23, 0.1], "images_eV": [0.0, 0.25, 0.76, 0.09, -0.56, -0.08, -2.03], "images_cell_moment_muB": [2.0, 4.0, 2.0, 0.0, 0.0, 0.0, 2.0], "its_dips_relaxed": [{"minimum_eV": -0.63, "height_A": 0.33, "nearest_neighbours_A": {"Ga": [2.42, 2.45, 2.54, 2.68, 2.73, 2.9], "S": [2.5, 2.68]}}]}, {"minimum_eV": -2.03, "height_A": 0.1, "nearest_neighbours_A": {"Ga": [2.45, 2.45, 2.45, 2.53, 2.53, 2.53], "S": [2.61]}}, {"hop": "climbed", "top_eV": 2.06, "images_height_A": [0.1, -0.23, -0.52, -0.23, -0.75, -0.87, -0.57, -0.33, -1.34], "images_eV": [-2.03, 0.4, 0.93, 0.5, 0.52, 2.06, 1.22, 0.78, -0.58], "images_cell_moment_muB": [2.0, 0.0, 0.0, 0.0, 0.0, 2.0, 2.0, 2.0, 2.0], "its_dips_relaxed": [{"minimum_eV": 0.33, "height_A": -0.19, "nearest_neighbours_A": {"Ga": [2.42, 2.45, 2.49, 2.55, 2.62, 2.78], "S": [2.74]}}]}, {"minimum_eV": -0.58, "height_A": -1.34, "nearest_neighbours_A": {"S": [2.35, 2.35, 2.37], "Ga": [2.46, 2.65]}}, {"hop": "climbed", "top_eV": 2.15, "images_height_A": [-1.34, -1.46, -2.5, -2.98, -3.58, -3.98, -4.05, -3.95], "images_eV": [-0.58, 0.02, 0.58, 1.46, 2.15, 1.67, 1.65, 1.58], "images_cell_moment_muB": [2.0, 2.0, 2.0, 4.0, 4.0, 4.0, 4.0, 4.0]}, {"minimum_eV": 1.58, "height_A": -3.95, "nearest_neighbours_A": {"S": [2.57, 2.59, 2.65]}}], "crosses_this_far_from_the_axis_A": 0.0}, "structures": {"about": "Cartesian positions in Å, from r²SCAN+rVV10, of the guest and of 24 of the sheet's atoms about its way.", "cell": [[14.308, 0.0, 0.0], [-7.154, 12.391, 0.0], [0.0, 0.0, 19.0]], "empty": ["Ga -1.56 0.90 1.17", "Ga -1.74 1.00 -1.29", "S 0.00 0.00 -2.47", "S -1.74 2.99 2.26", "S -1.79 3.10 -2.29", "Ga 0.00 -1.80 1.17", "Ga 0.00 -2.01 -1.29", "S 1.72 -3.00 2.26", "S 1.79 -3.10 -2.29", "Ga 1.56 0.90 1.17", "Ga 1.74 1.00 -1.29", "S 3.46 0.01 2.26", "Ga 0.00 4.12 1.22", "Ga 0.00 4.14 -1.22", "S 1.74 2.99 2.26", "S 1.79 3.10 -2.29", "Ga -5.32 1.03 1.24", "Ga -5.35 1.03 -1.20", "S -3.46 0.01 2.26", "S -3.58 0.00 -2.29", "Ga -3.57 -2.06 1.22", "Ga -3.59 -2.07 -1.22", "S -1.72 -3.00 2.26", "S -1.79 -3.10 -2.29"], "landing_from_above": ["Mo -0.88 -0.44 2.63", "Ga -1.75 1.11 0.91", "Ga -1.83 1.07 -1.49", "S 0.01 0.01 -2.40", "S -1.79 3.04 2.25", "S -1.78 3.18 -2.44", "Ga 0.23 -1.98 1.01", "Ga 0.04 -2.08 -1.40", "S 1.81 -3.14 2.27", "S 1.86 -3.13 -2.39", "Ga 1.35 0.73 1.50", "Ga 1.70 0.98 -1.01", "S 3.51 -0.04 2.32", "Ga 0.01 4.11 1.22", "Ga -0.01 4.13 -1.22", "S 1.73 3.03 2.30", "S 1.79 3.04 -2.18", "Ga -5.34 1.05 1.23", "Ga -5.36 1.02 -1.22", "S -3.49 -0.01 2.34", "S -3.65 -0.02 -2.41", "Ga -3.59 -2.03 1.21", "Ga -3.57 -2.04 -1.25", "S -1.73 -2.83 2.36", "S -1.81 -3.10 -2.36"], "landing_from_below": ["Mo -1.84 -0.97 -3.90", "Ga -1.21 0.71 1.30", "Ga -1.66 1.02 -1.09", "S 0.03 -0.04 -2.40", "S -1.70 2.97 2.27", "S -1.76 3.06 -2.25", "Ga -0.20 -1.82 1.27", "Ga 0.05 -2.08 -1.18", "S 1.67 -2.98 2.24", "S 1.79 -3.12 -2.34", "Ga 1.52 1.10 1.17", "Ga 1.86 1.08 -1.30", "S 3.41 0.06 2.20", "Ga -0.01 4.14 1.24", "Ga 0.02 4.14 -1.21", "S 1.80 3.14 2.28", "S 1.79 3.15 -2.38", "Ga -5.29 1.01 1.27", "Ga -5.40 1.06 -1.17", "S -3.44 0.00 2.27", "S -3.52 -0.02 -2.18", "Ga -3.61 -2.08 1.33", "Ga -3.62 -2.11 -1.10", "S -1.83 -3.14 2.34", "S -1.81 -3.07 -2.29"], "deepest_minimum": ["Mo 0.00 0.00 -0.07", "Ga -1.68 0.97 1.42", "Ga -1.82 1.05 -1.47", "S 0.00 0.00 -2.68", "S -1.80 3.11 2.36", "S -1.81 3.17 -2.37", "Ga 0.00 -1.95 1.42", "Ga 0.00 -2.10 -1.47", "S 1.79 -3.11 2.36", "S 1.84 -3.16 -2.37", "Ga 1.69 0.97 1.42", "Ga 1.82 1.05 -1.47", "S 3.59 0.00 2.36", "Ga 0.00 4.08 1.24", "Ga 0.00 4.09 -1.21", "S 1.80 3.11 2.36", "S 1.81 3.17 -2.37", "Ga -5.35 1.04 1.24", "Ga -5.37 1.03 -1.20", "S -3.59 0.00 2.36", "S -3.65 -0.01 -2.37", "Ga -3.53 -2.04 1.24", "Ga -3.54 -2.05 -1.21", "S -1.79 -3.11 2.36", "S -1.84 -3.16 -2.37"], "top_of_the_path": ["Mo -1.92 0.86 -3.34", "Ga -1.63 0.59 1.56", "Ga -0.94 1.27 -0.66", "S 0.20 0.01 -2.41", "S -1.74 2.91 2.33", "S -1.76 3.09 -2.20", "Ga -0.15 -1.64 1.28", "Ga 0.01 -2.02 -1.17", "S 1.67 -2.95 2.21", "S 1.77 -3.10 -2.28", "Ga 1.63 1.06 0.98", "Ga 2.11 1.08 -1.44", "S 3.41 0.04 2.19", "Ga -0.03 4.05 1.24", "Ga 0.08 4.16 -1.20", "S 1.80 3.05 2.21", "S 1.83 3.19 -2.40", "Ga -5.38 1.01 1.26", "Ga -5.36 1.04 -1.18", "S -3.73 -0.09 2.46", "S -3.83 -0.15 -2.45", "Ga -3.67 -2.08 1.27", "Ga -3.60 -2.08 -1.18", "S -1.81 -3.04 2.27", "S -1.78 -3.04 -2.27"]}, "run_times": ["relaxation with r²SCAN+rVV10 in our DFT code (4 atoms): 8 s on 8 vCPUs (AMD EPYC).", "starting structures, relaxed by the learned potential PET-MAD-S 1.6 (63 atoms): 28 s on 4 vCPUs (AMD EPYC).", "r²SCAN+rVV10 relaxations in our DFT code, with searches for lower electronic states, 27 runs (63 to 64 atoms): 27 to 487 s each on 16 vCPUs (AMD EPYC).", "a search for resting places and paths, by the learned potential PET-MAD-S 1.6 (64 atoms): 1,027 s on 8 vCPUs (AMD EPYC).", "r²SCAN+rVV10 climbing elastic band in our DFT code, with a search for lower electronic states at its top, 3 runs (64 atoms): 1,171 to 3,236 s each on 16 vCPUs (AMD EPYC).", "single points in our DFT code, with searches for lower electronic states, by r²SCAN+rVV10, rev-vdW-DF2, RPBE, 6 runs (1 to 64 atoms): 29 to 441 s each on 16 vCPUs (AMD EPYC).", "HSE06+rVV10 single point in our DFT code, started from r²SCAN+rVV10's, with searches for lower electronic states, 6 runs (1 to 64 atoms): 16 to 29 s each on one H200.", "single points in our DFT code, with searches for lower electronic states, by r²SCAN+rVV10 (63 atoms): 50 s on 16 vCPUs (AMD EPYC).", "r²SCAN+rVV10 relaxation of the solid metal in our DFT code (1 atoms): 9 s on 8 vCPUs (AMD EPYC)."]}